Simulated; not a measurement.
{"material": "amorphous Si₈₀B₂₀ oxide", "nominal_atomic_percent": {"B": 6.9, "O": 65.52, "Si": 27.59}, "how_its_cells_were_made": "The learned potential PET-MAD-S 1.6 cooled 6 melts of about 100 atoms (starting temperature 4300 to 4500 K) at 120 K/ps, with its pressure corrected to DFT's, to 45% of their starting temperature, and then to 300 K in a few ps. VASP, in r²SCAN+rVV10 without spin, then relaxed each glass's atoms and volume at 0 K. Springs kept the hot anions from pairing. So fast a quench leaves more disorder than a real glass has, and the composition may really crystallise or unmix.", "cell": "Number 4 of 6. One cell's values scatter about the glass's.", "atoms_in_the_cell": {"B": 8, "O": 68, "Si": 28}, "structure": {"method": "A learned potential's quench, last relaxed in r²SCAN+rVV10 by our DFT code.", "cubic_cell_side_angstrom": 11.635, "positions_angstrom": {"B": [[6.58, 9.48, 0.9], [10.23, 5.57, 7.11], [5.09, 11.15, 5.75], [7.21, 0.14, 1.82], [10.22, 3.85, 3.32], [2.08, 2.81, 3.5], [0.6, 10.06, 9.05], [4.34, 1.94, 7.97]], "O": [[7.05, 4.67, 8.77], [3.48, 1.18, 8.74], [8.95, 6.94, 3.79], [1.52, 9.32, 5.28], [5.33, 9.23, 1.39], [2.2, 3.0, 4.83], [11.56, 7.39, 4.3], [6.06, 4.08, 6.46], [8.79, 4.48, 10.65], [8.05, 0.69, 2.77], [10.92, 3.65, 2.17], [7.96, 2.5, 7.58], [4.01, 8.33, 5.05], [2.11, 6.74, 10.48], [3.08, 10.22, 3.39], [1.02, 1.6, 9.66], [0.94, 8.75, 9.21], [8.11, 6.87, 9.95], [8.37, 9.44, 9.4], [4.85, 5.84, 4.81], [9.84, 9.66, 7.23], [1.35, 6.48, 7.99], [7.25, 1.77, 4.97], [8.1, 1.96, 10.1], [4.46, 2.81, 1.43], [3.44, 8.0, 8.58], [6.63, 3.36, 0.12], [1.5, 1.59, 7.06], [8.96, 0.18, 8.43], [6.76, 3.02, 2.72], [5.87, 11.06, 4.59], [10.33, 2.45, 8.79], [3.79, 10.76, 5.9], [4.44, 5.83, 9.65], [11.34, 1.22, 1.27], [8.49, 11.26, 5.62], [5.98, 8.13, 9.22], [7.11, 8.71, 11.55], [2.08, 2.23, 0.58], [10.53, 9.76, 4.75], [5.47, 2.49, 8.51], [7.35, 10.47, 1.47], [5.91, 0.11, 6.72], [4.05, 7.25, 2.69], [10.96, 10.43, 9.41], [0.66, 9.43, 2.8], [7.27, 6.25, 5.72], [5.22, 6.5, 7.28], [9.22, 2.99, 3.72], [1.61, 1.59, 3.07], [9.01, 2.54, 0.81], [0.72, 4.19, 9.21], [1.81, 11.29, 1.29], [1.52, 10.95, 8.56], [11.19, 3.18, 11.21], [11.34, 4.79, 6.89], [4.36, 7.06, 0.18], [6.28, 0.93, 1.18], [9.53, 5.47, 8.27], [9.91, 6.46, 6.14], [2.26, 4.16, 7.11], [6.35, 7.76, 3.82], [8.12, 8.75, 5.47], [3.98, 2.25, 6.67], [2.72, 8.89, 1.15], [3.12, 4.67, 0.13], [10.59, 4.91, 4.09], [2.43, 3.81, 2.63]], "Si": [[6.62, 3.41, 7.82], [10.61, 2.63, 0.95], [4.81, 7.29, 4.1], [3.08, 9.65, 4.92], [7.38, 8.31, 10.02], [3.49, 6.02, 10.96], [6.02, 2.53, 1.36], [11.62, 2.85, 9.7], [7.87, 2.15, 3.52], [5.83, 5.62, 6.09], [9.26, 9.85, 5.74], [9.52, 10.32, 8.67], [8.13, 3.12, 11.21], [2.05, 9.96, 2.15], [1.96, 7.53, 9.06], [10.3, 6.41, 4.55], [3.02, 3.44, 1.15], [0.24, 8.98, 4.3], [7.68, 7.42, 4.68], [4.81, 7.12, 8.7], [8.88, 1.75, 8.7], [8.37, 5.4, 9.38], [1.03, 4.91, 7.8], [2.46, 2.73, 6.37], [1.31, 1.16, 1.53], [4.14, 8.14, 1.34], [1.89, 0.89, 8.5], [7.02, 0.26, 5.47]]}}, "density": {"method": "The volume that VASP's r²SCAN+rVV10 gave after the learned potential's quench.", "known_error": "It was 4% from the measured density (root mean square) in 45 oxide glasses and dense films.", "g_per_cm3": 2.07}, "thermal_conductivity": {"method": "Calculated by the harmonic theory of Allen and Feldman, in r²SCAN+rVV10 without spin, by our plane-wave PAW DFT code. That relaxed the cell's atoms again at its volume, to 0.003 eV/Å, and found its force constants by perturbation theory, at 500 eV and Γ. They were interpolated to 4×4×4 wavevectors, with the long-ranged forces of the Born charges. A mode's diffusivity sums its couplings to the others by the heat flux, and we gave that sum's delta function a Gaussian's standard deviation of 1.5 meV, which is four spacings of the lower half of the modes. The modes have Bose–Einstein statistics, and the structure is frozen at every temperature. Anharmonicity, the long free paths of sound waves, any electrons' heat and a film's interfaces are left out.", "known_error": "It usually reads low, and it failed its check on films. For about 55 bulk oxide glasses at room temperature, it gave a median 0.8 of the measured value, and 0.65 to 1.1 for eight in ten. About a quarter of those were measured as diffusivities, which we multiplied by our own heat capacities. For 19 oxide and nitride films the median was 0.8 too, but that range was 0.5 to 1.6, and it predicted the changes between one laboratory's films no better than assuming none. In–Zn and In–Ga–Zn oxides read 0.45 to 0.75, and no oxide of Hf or Zr could be checked. Other temperatures are nearly unchecked, and the cold values can be much lower still, as Si₃N₄'s was at 100 K.", "at_300_k_w_per_m_k": 0.856, "along_x_y_and_z_at_300_k_w_per_m_k": [0.961, 0.921, 0.686], "by_temperature_w_per_m_k": {"100 K": 0.448, "150 K": 0.604, "200 K": 0.713, "250 K": 0.794, "300 K": 0.856, "400 K": 0.943, "500 K": 0.999, "600 K": 1.04}}, "dielectric_response": {"method": "Perturbation theory in r²SCAN+rVV10 by our DFT code, on a shifted 2×2×2 mesh, with the ions' part from the harmonic modes at Γ. One soft mode can dominate that part in a cell.", "known_error": "These weren't themselves checked against measurements. In 356 oxide cells both constants were a median 2% above those of a method in VASP, whose static constant erred by about 25% against measured oxides. That one was 1.6 to 1.8 times too high for five of nine films with much La or Zr, and only 0.4 to 0.6 of the four highest measured constants, those of Nb₂O₅, SrTa₂O₆, LaLuO₃ and a bismuth borate.", "electronic_dielectric_constant": 2.08, "static_dielectric_constant": 3.5, "mean_born_charges_e": {"B": 2.22, "O": -1.57, "Si": 3.18}}, "run_times": ["r²SCAN+rVV10 relaxation, perturbation theory with a field and Allen–Feldman sums in our DFT code (104 atoms): 508 s on 16 vCPUs (AMD EPYC)."]}